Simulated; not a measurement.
{"formula": "MnTi4S8", "space_group": "P-3m1", "property": "magnetocrystalline anisotropy and orbital moments", "method": {"name": "r²SCAN with spin–orbit coupling, in the projected form, by second variation, summed by tetrahedra", "program": "dft", "known_error": "On 20 ferromagnetic metals in our tests, given their measured structures and orders, it had the measured easy direction for 16 and the anisotropy constant within a factor of two for 10, but another order can reverse its sign. r²SCAN has no unique form for spins that can tilt. On 60 random magnets with small cells, in the DFT code but with smearing, older PAW data and coarser k-meshes, the spin–orbit part in its multicollinear form, which we trust less, differed from the projected form's by a median of 21%, and had the other sign for 6. In the projected form, second variation came within 10% of self-consistent runs for 56 of the 58 of those that had both."}, "notes": ["These values belong to the calculated collinear order, which may well not be the real one, and another order would have others.", "The anisotropy is for 0 K, and includes the dipolar energy. We haven't tested the orbital moments against measurements.", "An element's sites are numbered as they come in the structure.", "The remaining notes are on the crystal's structure and ground state.", "Without a U, r²SCAN+rVV10 can turn an insulating sulfide or selenide with moments into a metal, as r²SCAN did GaV₄S₈ in our tests, though most such metals had no gap in HSE06 either.", "r²SCAN+rVV10 can give a metal moments that are too large, or that the real one lacks, and can choose the wrong order."], "caution": "The crystal's structure or ground state is in some doubt; see the notes after the results.", "structure": {"cell": {"a": 3.449, "c": 23.124}, "sites": [["Mn", "1a", 0, 0, 0], ["Ti", "2c", 0, 0, 0.1327], ["Ti", "2c", 0, 0, 0.3768], ["S", "2d", "1/3", "2/3", 0.0654], ["S", "2d", "1/3", "2/3", 0.3164], ["S", "2d", "1/3", "2/3", 0.5632], ["S", "2d", "1/3", "2/3", 0.8099]], "relaxed_in": "r²SCAN+rVV10", "starting_structure": "a calculated one from the Materials Project"}, "values": {"anisotropy_constant_MJ_per_m3": -0.21, "anisotropy_energy_meV_per_magnetic_atom": -0.31, "easy_plane_at_right_angles_to": "c", "direction_is_clear_of_the_k_point_error": true, "spin_magnetisation_T": 0.15, "orbital_moments_μB": {"spins along c": {"Mn": 0.012, "Ti1": -0.011}, "spins along a": {"Mn": 0.013, "Ti1": -0.015}}}, "ground_state": {"method": "r²SCAN+rVV10", "program": "dft", "energy_above_hull_meV_per_atom": 73, "magnetic_order": "ferrimagnetic", "kind_of_order_is_decided_in_this_method": false}, "notes_on_the_results": {"notes": ["Spin–orbit coupling is added to the collinear state by second variation. In r²SCAN the spin moments within atomic spheres are Mn 4.00, Ti1 −0.49, S1 0.07 μB. The magnetic atoms are taken to be those of Mn.", "The spins lie in the plane at right angles to c. Along c they cost 0.305 meV per magnetic atom more, so K = −0.205 MJ/m³, to within about 0.001 from the k-points and how they are summed.", "In meV per magnetic atom, the energy along a less that along c is made of −0.112 from spin–orbit coupling in second variation with smearing, +0.002 from removing the smearing and −0.195 from the dipolar fields between the atoms (without a sample's shape). Half the change in each element's spin–orbit energy is Mn −0.080, Ti −0.023, S −0.008. That splits what two elements cause together equally between them, and would add up to the first part if second order were exact.", "Orbital moments are means over a site's atoms, projected on orthogonalised (Löwdin) atomic orbitals, in second variation, and positive where parallel to the atom's spin.", "The anisotropy field 2|K|/M would be 3.43 T, but no field, magnetic hardness or energy product is given as a value where μ₀M is under 0.2 T.", "The dipolar part is summed over the spin density of the run without spin–orbit coupling. It leaves out each atom's field on itself, taking an atom to be all the points that lie nearest to it. With touching spheres as the atoms, it would be −0.198 meV per magnetic atom, in place of −0.195.", "In its projected form, r²SCAN sees the spin density only along the direction that is being tested, so a tilt of the spins away from that direction has no exchange field.", "The finest k-mesh has 1,800 points. The directions' energies are summed on it by tetrahedra, which have no smearing but converge more slowly with the k-mesh. The density, the spin and orbital moments and the elements' shares have a Gaussian smearing of 0.1 eV. The PAW data and the cutoff, of 528 eV, are the defaults of the DFT code.", "The remaining notes are on the crystal's structure and ground state.", "The crystal lies 73 meV per atom above another structure of this formula, one built by analogy with a form of FeTi₄S₈, in space group C2/m.", "The magnetic order is undecided, since the lowest states are too close to rank with confidence."]}, "run_times": {"this_property": ["r²SCAN single point (13 atoms, 225 k-points, spin-polarised): 26 s on 4 vCPUs (Intel Xeon).", "NumPy and SciPy, dipolar sum over the spin density: 11 s on 4 vCPUs (Intel Xeon).", "r²SCAN single point with force-theorem magnetic anisotropy, continued from the converged state (13 atoms, 225 k-points, 1,800-point k-mesh for the non-self-consistent bands, spin-polarised): 3.9 min on 4 vCPUs (Intel Xeon).", "Together these used 18 vCPU-minutes."]}}